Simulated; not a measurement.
{"formula": "Ni2TiGa", "space_group": "Fm-3m", "property": "vacancy", "of": {"defect": "Ni vacancy", "charge": 0}, "method": {"name": "r²SCAN supercell, relaxed in a fixed cell", "program": "dft", "known_error": "In 25 pure metals the vacancy's energy was 0.3 eV from the measured one on average and up to 1.1 eV off; no alloy or metallic compound was checked, and of magnetic compounds only two oxides, whose O vacancies were 0.3 and 0.9 eV too high."}, "notes": ["It is in a supercell of 64 atoms that repeats every 10.1 Å.", "In the compound the chemical potential of Ni is at most its element's, and wherever it is lower, the vacancy costs less by as much."], "structure": {"cell": {"a": 5.833}, "sites": [["Ni", "8c", 0.25, 0.25, 0.25], ["Ti", "4a", 0, 0, 0], ["Ga", "4b", 0.5, 0.5, 0.5]], "relaxed_in": "r²SCAN", "starting_structure": "a measured one from the Crystallography Open Database"}, "values": {"formation_energy_with_its_atom_put_in_its_element_eV": 0.74, "the_same_with_no_atom_moved_eV": 0.95, "element_as": "ferromagnetic fcc Ni (space group Fm-3m)", "change_of_net_moment_muB": 0.0}, "ground_state": {"method": "r²SCAN", "program": "dft", "energy_above_hull_meV_per_atom": 0, "magnetic_order": "none"}, "notes_on_the_results": {"notes": ["Relaxing moves the nearest atoms: 4 Ti by 0.13 Å inwards; 4 Ga by 0.02 Å outwards; 6 Ni by 0.02 Å outwards.", "A learned potential (PET-OMat) gave DFT its first guess, and found no other low minimum by pushing the atoms around this vacancy."]}, "run_times": {"this_property": ["The learned potential PET-OMat, relaxations of a supercell with a vacancy (63 atoms, 1 defect position): 19 s on 16 vCPUs (Intel Xeon).", "r²SCAN relaxation in a fixed cell, 2 runs (3×3×3 k-mesh): 24 s (64 atoms, 4 steps) and 29 s (63 atoms, 5 steps) on 16 vCPUs (AMD EPYC).", "r²SCAN single point, 3 runs (63 atoms): from 36 s (3×3×3 k-mesh, spin-polarised) to 80 s (6×6×6 k-mesh) on 16 vCPUs (AMD EPYC), summing to 2.7 min.", "r²SCAN single point, 3 runs: from 5 s (4 atoms, 432 k-points) to 46 s (63 atoms, 3×3×3 k-mesh) on 4 vCPUs (AMD EPYC), summing to 59 s.", "Together these used 66 vCPU-minutes.", "Its runs, timed or not, include those on the perfect crystal, but not any shared ones behind its element's energy."]}}